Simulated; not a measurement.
{"formula": "Y4Sc3Rh2", "space_group": "C2/m", "property": "plasma frequency and Fermi velocity", "method": {"name": "r²SCAN", "program": "The DFT code and BoltzTraP2 26.3.1", "known_error": "In our tests on 28 metals, its plasma frequencies missed the measured ones by 13% in the median and were mostly too high, most of all in the magnets Fe and FeSn, at 1.7 and 2.6 times the measured."}, "notes": ["BoltzTraP2 interpolated the bands from 700 irreducible k-points. The sums over the Fermi surface are at 300 K, without spin–orbit coupling. The plasma frequency is Drude's, unscreened. All electrons are taken to have one mean free path λ, which isn't calculated. Correlations that make electrons heavier are left out.", "These are the figures of the magnetic order that is given, and can change much with that order."], "caution": "The crystal's structure or ground state is in some doubt; see the notes after the results.", "structure": {"cell": {"a": 16.101, "b": 3.664, "c": 8.48, "beta": 112.5}, "sites": [["Y", "4i", 0.2293, 0, 0.1613], ["Y", "4i", 0.3819, 0, 0.6145], ["Sc", "2a", 0, 0, 0], ["Sc", "4i", 0.0712, 0, 0.6917], ["Rh", "4i", 0.3868, 0, 0.0685]], "relaxed_in": "r²SCAN", "starting_structure": "a calculated one from the Alexandria database"}, "values": {"plasma_frequency_eV": 2.21, "rms_fermi_velocity_1e5_m_per_s": 2.41, "resistivity_times_mean_free_path_1e-16_ohm_m2": 25.8, "lowest_plasma_frequency_eV": 1.67, "highest_plasma_frequency_eV": 2.67, "resistivity_times_mean_free_path_along_best_axis_1e-16_ohm_m2": 17.7, "resistivity_times_mean_free_path_along_worst_axis_1e-16_ohm_m2": 43.8, "spin_polarisation_of_current_percent": -9}, "ground_state": {"method": "r²SCAN", "program": "dft", "energy_above_hull_meV_per_atom": 59, "magnetic_order": "ferromagnetic"}, "notes_on_the_results": {"notes": ["The plasma frequency is 2.67 eV along b, 2.18 at 2° from c and 1.67 at 2° from the normal to the bc plane, with a root mean square of 2.21.", "The resistivity times λ is 17.7 × 10⁻¹⁶ Ω m² along b, 27.0 along c and 43.8 normal to the bc plane, with a harmonic mean of 25.8.", "The mean plasma frequency is 1.49 eV for the majority spin and 1.64 eV for the minority spin, which add in squares. In these sums the two spins have 0.37 and 0.47 states per eV and atom, with root-mean-square velocities of 2.44 and 2.38 × 10⁵ m/s. With one relaxation time, the current's spin polarisation is 9%, in favour of the minority spin.", "The remaining notes are on the crystal's structure and ground state.", "DFT often gives a metal weak moments that the real one lacks, so this one's may not be real."]}, "run_times": {"this_property": ["r²SCAN single point with band energies, 8 runs (9 atoms, 450 k-points, spin-polarised): from 48 s (bands at 112 k-points) to 89 s (bands at 700 k-points) on 16 vCPUs (AMD EPYC), summing to 8.3 min.", "BoltzTraP2, band interpolation and Boltzmann transport, 3 runs (9 atoms, 15 bands): from 8 s (112 irreducible k-points) to 9 s (239 irreducible k-points) on 4 vCPUs (AMD EPYC), summing to 25 s.", "Together these used 2.2 vCPU-hours."]}}